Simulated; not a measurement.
{"formula": "GaAsO4", "space_group": "P3_121", "property": "point defect", "of": {"defect": "interstitial O"}, "method": {"name": "HSE06 supercell at one k-point, with the atoms held where r²SCAN left them after a search in PBEsol, and corrected for its size", "program": "VASP 6.6.1, with our DFT code for the band gap and the permittivities, and pydefect 0.10.1 for the correction", "known_error": "This sort of defect wasn't checked systematically, but donors' levels deeper than 0.1 eV were 0.3 eV from measured ones on average, and anion vacancies' 0.5 eV."}, "notes": ["Charges from +4 to −2 were calculated, in a supercell of 72 atoms whose images lie 10.0 Å apart. There, at one mean-value k-point, away from Γ, VASP relaxed 25 defect structures with PBEsol, and then, with r²SCAN, the best at each charge that the defect held. A relaxation stops, often at its first step in the second functional, once it is predicted to gain under 4 meV more in the first or 8 meV in the second, and that gain is counted. One that runs out of steps may have up to 50 meV left. The size correction (after Kumagai and Oba) uses a static permittivity of 5.9 to 6.0 by axis.", "VASP then ran HSE06 on six of the defect's structures and on the perfect cell, with the atoms held. Those are the states that were stable in r²SCAN or might become so, and the hybrid hasn't tested any other charge. The valence-band top is the perfect cell's highest level, moved by r²SCAN's step from its k-point to the true top, and the gap of 5.4 eV is HSE06's by our DFT code.", "Each charge's spin was chosen in PBEsol, at a k-point that splits degenerate levels, so a higher one may be the true one. Only its likeliest places were calculated, so a lower one may have been missed. Only the nearest neighbours are listed, so longer bonds may be left out.", "The remaining notes are on the crystal's structure and ground state.", "The gap in r²SCAN is typically 20 to 30% too narrow, by our tests."], "caution": "Some of these results are doubtful; see the notes after them.", "values": {"host_band_gap_eV": 5.41, "stable_charges": [2, 0, -1, -2], "transition_levels": [{"charges": "+2/0", "above_valence_band_eV": 1.94, "below_conduction_band_eV": 3.47}, {"charges": "0/-1", "above_valence_band_eV": 3.66, "below_conduction_band_eV": 1.74}, {"charges": "-1/-2", "above_valence_band_eV": 3.85, "below_conduction_band_eV": 1.56}]}, "structure": {"cell": {"a": 4.999, "c": 11.439}, "sites": [["Ga", "3a", 0.451, 0, "1/3"], ["As", "3b", 0.4491, 0, "5/6"], ["O", "6c", 0.0801, 0.6825, 0.2836], ["O", "6c", 0.1014, 0.7044, 0.7949]], "relaxed_in": "r²SCAN", "starting_structure": "a measured one from the Crystallography Open Database"}, "ground_state": {"method": "r²SCAN", "program": "our DFT code", "energy_above_hull_meV_per_atom": 0, "magnetic_order": "none"}, "notes_on_the_results": {"notes": ["As the Fermi level rises through the gap, the defect's charge goes from +2 to 0, then −1, then −2. (+2/0) lies 1.94 eV above the valence-band top and 3.47 eV below the conduction-band bottom. It takes more than one electron at once (negative U), and there the charge +1 lies 0.14 eV higher. (0/−1) lies 3.66 eV above the valence-band top and 1.74 eV below the conduction-band bottom. (−1/−2) lies 3.85 eV above the valence-band top and 1.56 eV below the conduction-band bottom.", "Counting from the valence-band top, the study from r²SCAN's energies, in the same gap, has (+3/+2) at 0.20 eV; (+2/0) at 1.87 eV; (0/−1) at 3.42 eV; (−1/−2) at 3.74 eV.", "At a charge of −2, it has 1 As at 1.78 Å and 2 Ga at 1.97 to 2.13 Å, and one O atom has moved 1.3 Å away from it. At a charge of −1, with one unpaired electron and 91% of the atoms' spin on two O, it has 1 As at 1.79 Å, 1 Ga at 1.99 Å and 1 O at 2.12 Å, and one O atom has moved 1.2 Å away from it. At a charge of 0, it has 1 O at 1.48 Å and 1 As at 1.77 Å, and one O atom has moved 0.8 Å away from it. At a charge of +2, with two unpaired electrons and 98% of the atoms' spin on two O, it has 1 O at 1.24 Å, and one As atom has moved 1.4 Å away from it.", "At a charge of +2, HSE06 leaves a force of 2.3 eV/Å, net of any in the perfect cell, on an atom, so that state might gain up to some tenths of an eV by relaxing.", "The charge −1 is stable by only 0.09 eV, which is within this method's error, so it may not be stable at all. HSE06 often makes so wide a gap too narrow, by a few tenths of an eV or, in the widest, by over 2 eV, so levels may lie further from one edge or both than is given, and one just inside the true gap may be missed."]}, "run_times": {"this_property": ["Our DFT code, r²SCAN single point (18 atoms, 50 k-points): 8 s on 4 vCPUs (AMD EPYC 9R45).", "Our DFT code, HSE06 single point (18 atoms, 36 k-points): 29 s on 16 vCPUs (AMD EPYC).", "Our DFT code, r²SCAN single point with band energies (18 atoms, 72 k-points, bands at 4 k-points): 12 s on 4 vCPUs (Intel Xeon 6975P-C).", "Our DFT code, r²SCAN DFPT Γ-point phonons, permittivity and Born charges with their ground state (18 atoms, 50 k-points, further k-points of its own for the field's response): 1.8 min on 4 vCPUs (Intel Xeon 6975P-C).", "pydefect, finite-size charge corrections, 32 runs: 2 to 3 s each on 4 vCPUs, summing to 71 s.", "Its runs, timed or not, include those on the perfect crystal, and the semilocal search for the defect's structures."]}}